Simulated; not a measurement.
{"formula": "ZnGa3ON3", "space_group": "P1", "property": "band gap under pressure", "method": {"name": "r²SCAN, from cells of slightly less and more volume with the shape and atoms relaxed, at 0 K", "program": "dft", "known_error": "In our tests of r²SCAN on nine mostly stiff crystals without moments, the gap's dE/d ln V was on average 1.0 eV from the measured one and its dE/dP 7 meV per GPa, though a soft crystal's error per GPa can be many times that."}, "notes": ["The remaining notes are on the crystal's structure and ground state.", "The gap of an oxide of Zn, Cd, In or tetravalent Sn in r²SCAN is often half the real one."], "values": {"gap_slope_with_pressure_meV_per_GPa": 26.0, "gap_slope_with_log_volume_eV": -4.7, "least_direct_gap_slope_with_log_volume_eV": -4.7, "hydrostatic_bulk_modulus_GPa": 181}, "structure": {"cell": {"a": 6.395, "b": 6.395, "c": 10.393, "alpha": 90.03, "beta": 90.05, "gamma": 119.99}, "sites": [["Zn", "1a", 0, 0, 0], ["Zn", "1a", 0.1609, 0.8238, 0.2469], ["Zn", "1a", 0.4902, 0.496, 0.4992], ["Zn", "1a", 0.6615, 0.8387, 0.7503], ["Ga", "1a", 0.1494, 0.3239, 0.7559], ["Ga", "1a", 0.1569, 0.3376, 0.2557], ["Ga", "1a", 0.1579, 0.8303, 0.7543], ["Ga", "1a", 0.4832, 0.9973, 0.0055], ["Ga", "1a", 0.4829, 0.487, 0.0044], ["Ga", "1a", 0.5011, 0.0031, 0.5057], ["Ga", "1a", 0.6481, 0.828, 0.2561], ["Ga", "1a", 0.6577, 0.3231, 0.7541], ["Ga", "1a", 0.6584, 0.3285, 0.2543], ["Ga", "1a", 0.983, 0.4841, 0.5039], ["Ga", "1a", 0.985, 0.0023, 0.5061], ["Ga", "1a", 0.9913, 0.4963, 0.0042], ["O", "1a", 0.1554, 0.8286, 0.4501], ["O", "1a", 0.4846, 0.4846, 0.7016], ["O", "1a", 0.6442, 0.8216, 0.9498], ["O", "1a", 0.9831, 1.0011, 0.1995], ["N", "1a", 0.1498, 0.326, 0.4403], ["N", "1a", 0.1599, 0.338, 0.9402], ["N", "1a", 0.16, 0.8228, 0.9407], ["N", "1a", 0.4841, 0.9993, 0.69], ["N", "1a", 0.4898, 0.4957, 0.1915], ["N", "1a", 0.4992, 0.0016, 0.1899], ["N", "1a", 0.6564, 0.3294, 0.9406], ["N", "1a", 0.6594, 0.3262, 0.4404], ["N", "1a", 0.6602, 0.8367, 0.441], ["N", "1a", 0.9837, 0.4865, 0.19], ["N", "1a", 0.9896, 0.4962, 0.6905], ["N", "1a", 0.9998, 0.9996, 0.6908]], "relaxed_in": "r²SCAN", "starting_structure": "a calculated one from the Open Quantum Materials Database"}, "ground_state": {"method": "r²SCAN", "program": "dft", "energy_above_hull_meV_per_atom": 32, "band_gap_eV": 1.68, "magnetic_order": "none"}, "notes_on_the_results": {"notes": ["With 2% less and more volume (steps of 0.02 in ln V), and the shape and atoms relaxed, the pressure changes by +3.77 and −3.45 GPa, which is a bulk modulus of 181 GPa. Each 1% of volume changes a by 0.34%, b by 0.34% and c by 0.33%, and the angles too.", "The r²SCAN gap changes by +94 meV when squeezed and by −94 meV when stretched, so dE/d ln V is −4.70 eV and dE/dP is 26.0 meV per GPa.", "The gap stays direct, so the least direct gap has nearly the same slope."]}, "run_times": {"this_property": ["r²SCAN relaxation in a fixed cell, 5 runs (32 atoms, 108 k-points): from 5 s (2 steps) to 6 s (4 steps) on one H100 GPU, summing to 29 s.", "r²SCAN relaxation in a fixed cell, 4 runs (32 atoms, 108 k-points): from 62 s (2 steps) to 1.9 min (5 steps) on 16 vCPUs (AMD EPYC), summing to 5.8 min.", "r²SCAN single point with band energies, 3 runs (32 atoms, 32 k-points, bands at 61 k-points): 31 s each on 16 vCPUs (AMD EPYC), summing to 93 s.", "Together these used 1.9 vCPU-hours and 29 s of an H100."]}}